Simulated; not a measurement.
{"material": "LaAl₀.₂₅Sc₀.₇₅O₃/CaSnO₃ on SrTiO₃(001)", "family": "junctions of perovskite oxides", "design": {"substrate": "SrTiO3", "face": "001", "first": "LaAl0.25Sc0.75O3", "second": "CaSnO3"}, "junction": "LaAl₀.₂₅Sc₀.₇₅O₃/CaSnO₃ on SrTiO₃(001)", "structure": "perovskite", "substrate": "SrTiO₃", "face": "(001)", "method": {"program": "dft", "version": "0.2.0 for most permittivities and relaxations of superlattices", "settings": "PAW at 520 eV. Each layer is relaxed in r²SCAN as a strained bulk crystal. Its band edges are those of a dielectric-dependent hybrid, which is PBE0 with its share of exact exchange set once to the inverse of the layer's electronic permittivity in r²SCAN. r²SCAN adds the shifts from a finer k-mesh and from spin–orbit coupling. The potentials at the atoms of an r²SCAN superlattice line up the two layers, whose middles are held while the interfaces relax, and the barriers are the mean of its two interfaces'."}, "check_against_measurements": {"summary": "The barrier for holes was compared with five measured junctions (Schafranek et al., 2011; Treske et al., 2015; Baniecki et al., 2017; Kim et al., 2019; Hoffmann et al., 2026), which are too few for a verdict. Two of the five are photoemission values that their authors think 0.3 and 0.4 eV too small, and two more junctions were left out since laboratories disagree. Its mean error was 0.58 eV in a value, more than the measured values' mean size of 0.34 eV, and 0.43 eV in a change between two junctions, which beats predicting no change (0.73 eV) only through one of the five. Two barriers calculated as 1.1 eV were measured as 0.16 and 0.30 eV, and one calculated as −0.54 eV as 0.15 eV. HSE06, which hadn't been chosen beforehand, did better on the same five, with 0.37 eV in a value and 0.16 eV in a change. The barrier for electrons did worse than predicting no change, with a mean error of 1.2 eV on six junctions, whose values were derived from valence offsets and gaps, or from tunnelling fits that their authors call underestimates (Kim et al., 2017 and 2019; Cho et al., 2021). Alloys and the gaps are unchecked.", "properties": {"barrier for holes": {"bar": "missed, with too few cases, an error in a change of 0.43 eV, against a bar of 0.35 and 0.73 for predicting no change, and an error in a value of 0.58 eV, against a bar of 0.17", "least_change_taken_as_resolved": "0.75 eV"}}, "failed": {"barrier for electrons": "an error in a change of 0.83 eV, against a bar of 0.13 and 0.27 for predicting no change"}}, "warnings": "An alloy is one small ordered cell, the interfaces are undoped, and the atoms don't vibrate. Whether a layer could be grown, or would relax its strain, separate or take another structure, is untested. Each bulk layer keeps a centre of inversion, so a ferroelectric is calculated unpolarised. The superlattice's free planes can polarise. In five junctions with a titanate, barring their moves in the plane changed the r²SCAN line-up by up to 0.05 eV. Relaxed in the DFT code's r²SCAN, eleven alloys' lattice constants lay from 0.1% below to 0.8% above the interpolated ones, so an alloy's strains can be out by that much. Two B cations in equal amounts are in rock-salt order, whose gap may be far from a random alloy's. The layers share an AO plane at one interface and a BO₂ plane at the other, and the barriers are the mean of the two. Those planes leave no charge even where the cations' valences differ, so any electron gas is left out.", "definitions": "The barrier for electrons is the second layer's conduction edge less the first's, and that for holes is the first's valence edge less the second's. Of the four methods, the last is the result, and the only one that the check against measurements speaks of. The substrate only sets the lattice in the plane. Strain is positive under tension, against a lattice that in an alloy is interpolated linearly between calculated ones.", "barriers_from_the_first_layer_into_the_second_eV": {"r²SCAN": {"electrons": -1.676, "holes": 0.538}, "HSE06": {"electrons": -2.105, "holes": 0.619}, "dielectric-dependent hybrid": {"electrons": -1.977, "holes": 0.874}, "that hybrid with spin–orbit coupling": {"electrons": -1.98, "holes": 0.881}}, "calculated_alignment": "staggered (type II)", "layers": [{"material": "LaAl₀.₂₅Sc₀.₇₅O₃", "is_an_ordered_model_of_an_alloy": true, "strains_along_the_cell_vectors_in_the_plane_percent": [-2.06, -2.06], "principal_strains_in_the_plane_percent": [-2.06, -2.06], "strain_along_the_growth_percent": 2.03, "mean_bonds_A": {"Al–O": 1.935, "Sc–O": 2.071}, "mean_B_O_B_angles_degrees": {"in the plane": 152.2, "across the plane": 155.3}, "electronic_permittivity_r2scan": 4.61, "share_of_exact_exchange": 0.217, "orbitals_of_the_edges_r2scan": {"valence": {"O 2p": 0.97, "Sc 3p": 0.005, "La 5p": 0.009, "La 5d": 0.01, "La 4f": 0.006}, "conduction": {"O 2p": 0.04, "Sc 3d": 0.551, "La 5d": 0.166, "La 4f": 0.24}}, "gap_eV": {"r²SCAN": 4.573, "HSE06": 5.872, "dielectric-dependent hybrid": 6.288, "that hybrid with spin–orbit coupling": 6.288}, "structure_before_relaxing_A": {"symbols": ["O", "O", "O", "O", "O", "O", "O", "O", "O", "O", "O", "O", "Al", "Sc", "Sc", "Sc", "La", "La", "La", "La"], "cell": [[5.524, 0.0, 0.0], [0.0, 5.524, 0.0], [0.0, 0.0, 8.077089]], "positions": [[1.2429, 1.5191, -0.201906], [4.0049, 1.2429, 0.201906], [1.5191, 4.2811, -0.201906], [4.2811, 4.0049, 0.201906], [0.276229, 0.0, 2.019272], [2.485771, 2.762, 2.019272], [1.2429, 1.5191, 4.24045], [4.0049, 1.2429, 3.836638], [1.5191, 4.2811, 4.24045], [4.2811, 4.0049, 3.836638], [-0.276229, 0.0, 6.057817], [3.038229, 2.762, 6.057817], [0.0, 0.0, 0.0], [2.762, 2.762, 0.0], [0.0, 0.0, 4.038544], [2.762, 2.762, 4.038544], [2.762, 0.0, 2.019272], [0.0, 2.762, 2.019272], [2.762, 0.0, 6.057817], [0.0, 2.762, 6.057817]]}, "structure_after_relaxing_A": {"symbols": ["O", "O", "O", "O", "O", "O", "O", "O", "O", "O", "O", "O", "Al", "Sc", "Sc", "Sc", "La", "La", "La", "La"], "cell": [[5.524, 0.0, 0.0], [0.0, 5.524, 0.0], [0.032556, 0.026414, 8.139191]], "positions": [[1.194617, 1.503648, 7.813342], [4.063077, 1.171045, 0.327018], [1.49348, 4.379369, 7.812172], [4.361939, 4.046766, 0.325849], [0.443885, 0.093192, 1.944661], [2.332734, 2.862204, 2.022139], [1.086964, 1.703028, 4.439573], [3.851576, 1.081355, 3.68988], [1.704981, 4.469059, 4.449311], [4.469593, 3.847386, 3.699618], [5.112671, -0.066778, 6.19453], [3.223822, 2.68821, 6.117051], [-0.0, -0.0, -0.0], [2.762, 2.762, -0.0], [0.016278, 0.013207, 4.069595], [2.778278, 2.775207, 4.069595], [2.816431, -0.147426, 1.981246], [-0.031949, 2.597366, 1.976194], [2.740126, 0.17384, 6.157945], [0.064505, 2.953048, 6.162997]]}}, {"material": "CaSnO₃", "is_an_ordered_model_of_an_alloy": false, "strains_along_the_cell_vectors_in_the_plane_percent": [-1.23, -1.23], "principal_strains_in_the_plane_percent": [-1.23, -1.23], "strain_along_the_growth_percent": 0.82, "mean_bonds_A": {"Sn–O": 2.053}, "mean_B_O_B_angles_degrees": {"in the plane": 146.3, "across the plane": 147.1}, "electronic_permittivity_r2scan": 3.89, "share_of_exact_exchange": 0.257, "orbitals_of_the_edges_r2scan": {"valence": {"O 2p": 0.989, "Sn 4d": 0.005, "Ca 3p": 0.006}, "conduction": {"O 2s": 0.253, "O 2p": 0.213, "Sn 5s": 0.388, "Ca 3s": 0.007, "Ca 4s": 0.139}}, "gap_eV": {"r²SCAN": 3.435, "HSE06": 4.385, "dielectric-dependent hybrid": 5.185, "that hybrid with spin–orbit coupling": 5.189}, "structure_before_relaxing_A": {"symbols": ["O", "O", "O", "O", "O", "O", "O", "O", "O", "O", "O", "O", "Sn", "Sn", "Sn", "Sn", "Ca", "Ca", "Ca", "Ca"], "cell": [[5.524, 0.0, 0.0], [0.0, 5.524, 0.0], [0.0, 0.0, 7.968127]], "positions": [[1.2429, 1.5191, -0.199221], [4.0049, 1.2429, 0.199221], [1.5191, 4.2811, -0.199221], [4.2811, 4.0049, 0.199221], [0.276176, 0.0, 1.992032], [2.485824, 2.762, 1.992032], [1.2429, 1.5191, 4.183284], [4.0049, 1.2429, 3.784843], [1.5191, 4.2811, 4.183284], [4.2811, 4.0049, 3.784843], [-0.276176, 0.0, 5.976095], [3.038176, 2.762, 5.976095], [0.0, 0.0, 0.0], [2.762, 2.762, 0.0], [0.0, 0.0, 3.984064], [2.762, 2.762, 3.984064], [2.762, 0.0, 1.992032], [0.0, 2.762, 1.992032], [2.762, 0.0, 5.976095], [0.0, 2.762, 5.976095]]}, "structure_after_relaxing_A": {"symbols": ["O", "O", "O", "O", "O", "O", "O", "O", "O", "O", "O", "O", "Sn", "Sn", "Sn", "Sn", "Ca", "Ca", "Ca", "Ca"], "cell": [[5.524, 0.0, 0.0], [0.0, 5.524, 0.0], [0.0, 0.0, 7.974237]], "positions": [[1.088994, 1.664017, 7.544875], [3.850994, 1.097983, 0.429362], [1.673006, 4.426017, 7.544875], [4.435006, 3.859983, 0.429362], [0.55669, 0.193987, 1.993559], [2.20531, 2.955987, 1.993559], [1.088994, 1.664017, 4.41648], [3.850994, 1.097983, 3.557757], [1.673006, 4.426017, 4.41648], [4.435006, 3.859983, 3.557757], [4.96731, -0.193987, 5.980678], [3.31869, 2.568013, 5.980678], [0.0, 0.0, 0.0], [2.762, 2.762, 0.0], [0.0, 0.0, 3.987119], [2.762, 2.762, 3.987119], [2.826311, -0.269662, 1.993559], [-0.064311, 2.492338, 1.993559], [2.697689, 0.269662, 5.980678], [0.064311, 3.031662, 5.980678]]}}], "superlattice": {"thicknesses_A": {"CaSnO₃": 21.9, "LaAl₀.₂₅Sc₀.₇₅O₃": 26.5}, "atoms_held": [1, 3, 6, 8, 11, 14, 17, 20, 23, 26, 29, 31, 34, 36, 39, 42, 45, 48, 51, 53, 56, 59, 63, 66, 70, 73, 76, 79, 82, 85, 89, 92, 95, 98, 102, 105, 108, 111, 115, 118], "structure_before_relaxing_A": {"symbols": ["O", "O", "O", "O", "O", "O", "O", "O", "O", "O", "O", "O", "O", "O", "O", "O", "O", "O", "O", "O", "O", "O", "O", "O", "O", "O", "O", "O", "O", "O", "O", "O", "O", "Sn", "Sn", "Sn", "Sn", "Sn", "Sn", "Sn", "Sn", "Sn", "Sn", "Sn", "Ca", "Ca", "Ca", "Ca", "Ca", "Ca", "Ca", "Ca", "Ca", "Ca", "Ca", "O", "O", "O", "O", "O", "O", "O", "O", "O", "O", "O", "O", "O", "O", "O", "O", "O", "O", "O", "O", "O", "O", "O", "O", "O", "O", "O", "O", "O", "O", "O", "O", "O", "O", "O", "O", "O", "O", "O", "Al", "Al", "Al", "Sc", "Sc", "Sc", "Sc", "Sc", "Sc", "Sc", "Sc", "Sc", "Sc", "La", "La", "La", "La", "La", "La", "La", "La", "La", "La", "La", "La", "La"], "cell": [[5.524, 0.0, 0.0], [0.0, 5.524, 0.0], [0.105807, 0.085846, 48.381522]], "positions": [[1.194801, 1.749862, 47.95216], [1.088994, 1.664017, 7.544875], [1.088994, 1.664017, 15.519112], [3.850994, 1.097983, 8.403599], [3.850994, 1.097983, 16.377836], [1.778813, 4.511862, 47.95216], [1.673006, 4.426017, 7.544875], [1.673006, 4.426017, 15.519112], [4.435006, 3.859983, 8.403599], [4.435006, 3.859983, 16.377836], [0.55669, 0.193987, 1.993559], [0.55669, 0.193987, 9.967796], [0.55669, 0.193987, 17.942033], [2.20531, 2.955987, 1.993559], [2.20531, 2.955987, 9.967796], [2.20531, 2.955987, 17.942033], [1.088994, 1.664017, 4.41648], [1.088994, 1.664017, 12.390717], [1.088994, 1.664017, 20.364954], [3.850994, 1.097983, 3.557757], [3.850994, 1.097983, 11.531994], [3.850994, 1.097983, 19.506231], [1.673006, 4.426017, 4.41648], [1.673006, 4.426017, 12.390717], [1.673006, 4.426017, 20.364954], [4.435006, 3.859983, 3.557757], [4.435006, 3.859983, 11.531994], [4.435006, 3.859983, 19.506231], [4.96731, 5.330013, 5.980678], [4.96731, 5.330013, 13.954915], [3.31869, 2.568013, 5.980678], [3.31869, 2.568013, 13.954915], [3.31869, 2.568013, 21.929152], [0.0, 0.0, -0.0], [5.524, 5.524, 7.974237], [5.524, 5.524, 15.948474], [2.762, 2.762, 7.974237], [2.762, 2.762, 15.948474], [5.524, 5.524, 3.987119], [5.524, 5.524, 11.961356], [5.524, 5.524, 19.935593], [2.762, 2.762, 3.987119], [2.762, 2.762, 11.961356], [2.762, 2.762, 19.935593], [2.826311, 5.254338, 1.993559], [2.826311, 5.254338, 9.967796], [2.826311, 5.254338, 17.942033], [5.459689, 2.492338, 1.993559], [5.459689, 2.492338, 9.967796], [5.459689, 2.492338, 17.942033], [2.697689, 0.269662, 5.980678], [2.697689, 0.269662, 13.954915], [0.064311, 3.031662, 5.980678], [0.064311, 3.031662, 13.954915], [0.064311, 3.031662, 21.929152], [1.1702, 1.483838, 23.638101], [1.202756, 1.510252, 31.777292], [1.235312, 1.536666, 39.916483], [4.071216, 1.177648, 24.290968], [4.103772, 1.204062, 32.430159], [4.136328, 1.230476, 40.56935], [4.063077, 1.171045, 0.327018], [1.469063, 4.359558, 23.636931], [1.501619, 4.385972, 31.776122], [1.534175, 4.412386, 39.915313], [4.370078, 4.053369, 24.289799], [4.402634, 4.079783, 32.42899], [4.43519, 4.106197, 40.568181], [4.361939, 4.046766, 0.325849], [0.452024, 0.099796, 25.908611], [0.48458, 0.12621, 34.047802], [0.517136, 0.152624, 42.186993], [2.340873, 2.868808, 25.986089], [2.373429, 2.895222, 34.12528], [2.405985, 2.921635, 42.264471], [1.095103, 1.709631, 28.403523], [1.127659, 1.736046, 36.542714], [1.160215, 1.76246, 44.681905], [3.859715, 1.087958, 27.65383], [3.892271, 1.114372, 35.793021], [3.924827, 1.140786, 43.932212], [1.71312, 4.475662, 28.413261], [1.745676, 4.502076, 36.552452], [1.778232, 4.52849, 44.691643], [4.477732, 3.85399, 27.663568], [4.510288, 3.880404, 35.802759], [4.542844, 3.906818, 43.94195], [5.088254, 5.437412, 22.019289], [5.12081, 5.463826, 30.15848], [5.153366, 5.49024, 38.297671], [5.185922, 5.516654, 46.436862], [3.231961, 2.694814, 30.081001], [3.264517, 2.721228, 38.220192], [3.297073, 2.747642, 46.359383], [5.532139, 5.530604, 23.96395], [5.564695, 5.557018, 32.103141], [5.597251, 5.583432, 40.242332], [2.770139, 2.768604, 23.96395], [2.802695, 2.795018, 32.103141], [2.835251, 2.821431, 40.242332], [2.762, 2.762, 0.0], [5.548417, 5.54381, 28.033545], [5.580973, 5.570225, 36.172736], [5.613529, 5.596638, 44.311927], [2.786417, 2.78181, 28.033545], [2.818973, 2.808224, 36.172736], [2.851529, 2.834638, 44.311927], [2.82457, 5.383178, 25.945196], [2.857126, 5.409592, 34.084387], [2.889682, 5.436006, 42.223578], [5.50019, 2.60397, 25.940144], [5.532746, 2.630384, 34.079335], [5.565302, 2.656798, 42.218526], [2.715709, 0.15403, 21.982704], [2.748265, 0.180443, 30.121895], [2.780821, 0.206858, 38.261086], [2.813377, 0.233272, 46.400277], [0.072644, 2.959651, 30.126947], [0.1052, 2.986065, 38.266138], [0.137756, 3.012479, 46.405329]]}, "structure_after_relaxing_A": {"symbols": ["O", "O", "O", "O", "O", "O", "O", "O", "O", "O", "O", "O", "O", "O", "O", "O", "O", "O", "O", "O", "O", "O", "O", "O", "O", "O", "O", "O", "O", "O", "O", "O", "O", "Sn", "Sn", "Sn", "Sn", "Sn", "Sn", "Sn", "Sn", "Sn", "Sn", "Sn", "Ca", "Ca", "Ca", "Ca", "Ca", "Ca", "Ca", "Ca", "Ca", "Ca", "Ca", "O", "O", "O", "O", "O", "O", "O", "O", "O", "O", "O", "O", "O", "O", "O", "O", "O", "O", "O", "O", "O", "O", "O", "O", "O", "O", "O", "O", "O", "O", "O", "O", "O", "O", "O", "O", "O", "O", "O", "Al", "Al", "Al", "Sc", "Sc", "Sc", "Sc", "Sc", "Sc", "Sc", "Sc", "Sc", "Sc", "La", "La", "La", "La", "La", "La", "La", "La", "La", "La", "La", "La", "La"], "cell": [[5.524, 0.0, 0.0], [0.0, 5.524, 0.0], [0.105807, 0.085846, 48.381522]], "positions": [[1.212859, 1.666462, 47.961231], [1.088994, 1.664017, 7.544875], [1.088661, 1.664497, 15.517292], [3.850994, 1.097983, 8.403599], [3.854181, 1.105258, 16.393095], [1.71264, 4.448459, 47.946643], [1.673006, 4.426017, 7.544875], [1.674523, 4.431259, 15.532627], [4.435006, 3.859983, 8.403599], [4.431142, 3.863645, 16.379723], [0.572576, 0.196093, 2.035974], [0.55669, 0.193987, 9.967796], [0.549431, 0.209799, 17.957503], [2.204602, 2.96016, 2.05524], [2.20531, 2.955987, 9.967796], [2.194334, 2.94099, 17.939594], [1.09167, 1.657896, 4.457684], [1.088994, 1.664017, 12.390717], [1.080577, 1.668916, 20.426366], [3.861285, 1.108737, 3.56492], [3.850994, 1.097983, 11.531994], [3.827939, 1.075627, 19.548704], [1.663239, 4.426763, 4.464594], [1.673006, 4.426017, 12.390717], [1.676045, 4.434517, 20.320456], [4.43061, 3.873724, 3.564516], [4.435006, 3.859983, 11.531994], [4.402283, 3.883599, 19.478336], [4.951278, 5.327317, 5.997707], [4.96731, 5.330013, 13.954915], [3.32788, 2.567173, 5.991965], [3.31869, 2.568013, 13.954915], [3.257624, 2.680603, 21.909691], [-0.007768, -0.039379, 0.074779], [5.524, 5.524, 7.974237], [5.522812, 5.527626, 15.954761], [2.762, 2.762, 7.974237], [2.760769, 2.761076, 15.945666], [5.523708, 5.52822, 4.019504], [5.524, 5.524, 11.961356], [5.515478, 5.518691, 19.958149], [2.755572, 2.767347, 4.010215], [2.762, 2.762, 11.961356], [2.751784, 2.751018, 19.922921], [2.833118, 5.246085, 2.027617], [2.826311, 5.254338, 9.967796], [2.822539, 5.247094, 17.944722], [5.468485, 2.499901, 2.023527], [5.459689, 2.492338, 9.967796], [5.450406, 2.501272, 17.946473], [2.693117, 0.277257, 5.994541], [2.697689, 0.269662, 13.954915], [0.065302, 3.037017, 5.993137], [0.064311, 3.031662, 13.954915], [0.0436, 2.972001, 22.152988], [1.169295, 1.486409, 23.641779], [1.202756, 1.510252, 31.777292], [1.240164, 1.531891, 39.907962], [4.058981, 1.158589, 24.257002], [4.103772, 1.204062, 32.430159], [4.141314, 1.234771, 40.552862], [3.836956, 1.019202, 0.377432], [1.481767, 4.368796, 23.678882], [1.501619, 4.385972, 31.776122], [1.529458, 4.406715, 39.906314], [4.373304, 4.058755, 24.279197], [4.402634, 4.079783, 32.42899], [4.428893, 4.110766, 40.552399], [4.470803, 3.798703, 0.37492], [0.441811, 0.109404, 25.910798], [0.48458, 0.12621, 34.047802], [0.514841, 0.145703, 42.153514], [2.359375, 2.857702, 25.973686], [2.373429, 2.895222, 34.12528], [2.405936, 2.921065, 42.24462], [1.100531, 1.707734, 28.403861], [1.127659, 1.736046, 36.542714], [1.178048, 1.741598, 44.637631], [3.854518, 1.077133, 27.669064], [3.892271, 1.114372, 35.793021], [3.939118, 1.151016, 43.885757], [1.719288, 4.4757, 28.400939], [1.745676, 4.502076, 36.552452], [1.771267, 4.519371, 44.634583], [4.48816, 3.8463, 27.655296], [4.510288, 3.880404, 35.802759], [4.540462, 3.907941, 43.902511], [5.089655, 5.363228, 21.987141], [5.123224, 5.460357, 30.157834], [5.153366, 5.49024, 38.297671], [5.158365, 5.492855, 46.354315], [3.232729, 2.697393, 30.080169], [3.264517, 2.721228, 38.220192], [3.317155, 2.717665, 46.350529], [5.547458, 5.531881, 23.976503], [5.564695, 5.557018, 32.103141], [5.594785, 5.582942, 40.220792], [2.76873, 2.776564, 23.93916], [2.802695, 2.795018, 32.103141], [2.835589, 2.820437, 40.230451], [2.758449, 2.724532, 0.102205], [5.550098, 5.544861, 28.030615], [5.580973, 5.570225, 36.172736], [5.618401, 5.593185, 44.235531], [2.792098, 2.779693, 28.026713], [2.818973, 2.808224, 36.172736], [2.860267, 2.839375, 44.295161], [2.827952, 5.381013, 25.951346], [2.857126, 5.409592, 34.084387], [2.888548, 5.434198, 42.194663], [5.511021, 2.611332, 25.913143], [5.532746, 2.630384, 34.079335], [5.570913, 2.658783, 42.185595], [2.72171, 0.163838, 22.09564], [2.74878, 0.181885, 30.115503], [2.780821, 0.206858, 38.261086], [2.800819, 0.278752, 46.325953], [0.074588, 2.959967, 30.121143], [0.1052, 2.986065, 38.266138], [0.133028, 3.021724, 46.327998]]}}, "run_times": ["r²SCAN relaxation of a strained layer in the DFT code, 4 runs (20 atoms): 25 to 103 s each on 16 vCPUs (AMD EPYC).", "r²SCAN bands and permittivity of a strained layer in the DFT code, 2 runs (20 atoms): 115 to 197 s each on 16 vCPUs (AMD EPYC, Intel Xeon).", "r²SCAN, HSE06, dielectric-dependent hybrid and spin–orbit levels of a strained layer in the DFT code, 2 runs (20 atoms): 98 to 298 s each on 16 vCPUs (AMD EPYC, Intel Xeon).", "r²SCAN relaxation of the superlattice (120 atoms): 262 s on 16 vCPUs (AMD EPYC)."]}